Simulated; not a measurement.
{"material": "amorphous SiO₂/largely crystalline HfO₂ with an oxide layer of 75% Tc and 25% Nb", "family": "dipole layers between amorphous silica and largely crystalline hafnia", "design": {"dopant": "Nb", "codopant": "Tc", "share": 75}, "added_cations_1e14_per_cm2": {"Nb": 1.81, "Tc": 5.44}, "method": "Learned potentials made this structure. NEP89 quenched the two films, and PET-MAD relaxed them, and then, with every mass set to 25 u, melted the middle of the stack at 5000 K, held it at 3200 K for 4.5 ps, cooled it to 1400 K in 9 ps and then to 100 K, and relaxed it. r²SCAN at 500 eV (PAW, Γ point, dipole correction) then relaxed it for up to 12 steps, towards 0.12 eV/Å. Atoms tagged 0 stayed where the potentials put them, and those tagged 2 moved as one body. The undoped stacks' and crystalline oxides' values were calculated beforehand in the DFT code, with the same PAW files. A threshold shift is the vacuum step of a blank, which is the same stack with a layer of HfO₂, less this stack's. In trials with Tc alone, no chain of bonds joined the silica to the hafnia in 8 of 11 cells. The shift of such a cell is that of two separate faces with the oxide between them, and not of a bonded gate stack.", "check_against_measurements": "This method missed its check: for six elements, differences between mean shifts were 0.32 V off, where 0.25 was allowed and predicting no change gives 0.44. That supports a large change's direction, and not its size. The other quantities are unchecked. No measured shift was compared for Nb. No measured shift was compared for Tc.", "limits": "There is no silicon channel, gate metal or fixed charge, and the layer was put at the interface by hand. The potentials have no explicit long-range electrostatics. PET-MAD's energies favour large dipoles more than r²SCAN's do, so it probably exaggerates differences between layers. The slab's free faces can set its gap. The melt's height is fixed by an assumed volume for each oxide, which the added thickness mostly repeats.", "note": "This is one small glass. Its step scatters from glass to glass by 0.6 to 1.2 V, depending on the layer, so only the mean of many is a prediction. A state's shares are as the DFT code divides it among the atoms, and another division would give other shares.", "zero_of_the_shifts": "The blank only adds HfO₂ to HfO₂, which should shift nothing, yet its vacuum step lies 0.26 ± 0.05 V from that of the stack with no layer, for an unknown cause. So the zero of these shifts is unsure by about that much, and those from the blank were mostly more negative than the measured ones.", "r2SCAN": {"vacuum_step_hafnia_less_silica_eV": -1.488, "slab_gap_eV": 0.953, "highest_filled_state_shares": {"Si": 0.0, "O": 0.95, "Hf": 0.04, "Tc": 0.0, "Nb": 0.0}, "lowest_empty_state_shares": {"Si": 0.0, "O": 0.47, "Hf": 0.02, "Tc": 0.5, "Nb": 0.01}, "threshold_shift_V": -0.487, "largest_force_left_eV_per_angstrom": 0.359, "dopants": {"Nb": {"effective_coordination_number": 5.31, "oxygen_bond_angstrom": 1.969, "share_of_its_oxygens_on_Si": 0.0, "share_of_its_oxygens_on_Hf": 0.77}, "Tc": {"effective_coordination_number": 4.06, "oxygen_bond_angstrom": 1.73, "share_of_its_oxygens_on_Si": 0.0, "share_of_its_oxygens_on_Hf": 0.52}}, "Si_O_Si_bridges": 48, "oxygens_on_one_Si": 0, "O_O_bonds": 0}, "structure_from_the_learned_potentials": {"cell_angstrom": [10.5, 10.5, 32.0], "elements": "Si Si O O O Si O Si Si O O Si O O Si O O O O O O Si O O Si Si Si Si O O O Si O O O O Si O Si O O O O O Si O O O Si O O Si O Si O O Si O O O Si O Si O O O O O Si O Si O O O O Hf O Hf O Hf O O Hf O Hf Hf O O Hf O O O Hf O Hf O Hf O O O Hf O Hf O Hf Hf O Hf O O O O O O O O O O O O Hf O O O O Hf Hf O O Hf O O O Hf Hf Hf O Hf O O Hf O O O Tc Nb O O O O O O O O O O O O Nb O O Tc O Tc O Tc O O Tc O O O O Tc O O O O", "tags": "0110110001000111101101101011110110011101111111001001001110100000110001002121111122221222211212122111112211122121112121212212121212222122211122111111111111111111111111111111111111", "positions_angstrom": [[5.265, 9.789, 6.328], [7.576, 5.751, 9.349], [1.322, 6.336, 13.686], [4.364, 3.748, 6.733], [8.697, 5.327, 10.461], [1.324, 4.935, 12.834], [2.082, 4.79, 7.384], [4.171, 7.804, 8.342], [0.012, 1.104, 7.055], [4.005, 9.85, 11.912], [4.382, 6.175, 8.061], [0.307, 8.926, 6.064], [2.952, 1.602, 7.538], [10.097, 1.39, 13.382], [9.094, 8.428, 11.468], [8.145, 3.262, 13.248], [6.872, 5.484, 12.469], [5.263, 8.869, 7.706], [9.818, 3.056, 11.225], [9.464, 9.949, 11.869], [6.665, 4.502, 8.854], [3.858, 8.284, 11.495], [1.776, 2.924, 9.288], [0.81, 10.486, 6.167], [0.184, 10.497, 12.784], [8.231, 9.89, 6.301], [1.079, 7.751, 12.91], [6.522, 6.9, 11.765], [2.843, 4.369, 12.75], [1.491, 0.431, 11.952], [0.596, 0.721, 8.553], [6.847, 3.848, 12.465], [0.258, 3.911, 13.512], [3.448, 6.298, 5.692], [4.139, 8.991, 5.402], [7.646, 8.028, 12.077], [3.026, 0.568, 11.513], [6.831, 3.105, 10.99], [2.056, 1.378, 8.871], [2.368, 7.865, 11.933], [9.211, 8.287, 9.875], [8.099, 9.764, 17.566], [6.543, 6.72, 10.148], [5.801, 9.166, 15.715], [10.084, 4.482, 10.462], [3.605, 1.944, 12.07], [1.498, 8.148, 5.273], [10.365, 4.466, 8.86], [9.688, 2.868, 12.855], [6.758, 9.815, 5.642], [2.825, 8.132, 7.483], [5.798, 3.474, 9.776], [8.307, 6.558, 8.153], [2.994, 7.885, 5.876], [3.98, 8.086, 9.898], [2.956, 0.556, 9.894], [4.048, 3.49, 12.141], [8.932, 0.849, 6.692], [10.217, 7.464, 12.088], [9.318, 9.075, 5.374], [3.603, 5.219, 6.953], [0.397, 2.699, 6.945], [4.455, 2.186, 7.34], [5.073, 0.924, 6.503], [4.488, 4.005, 10.63], [0.811, 5.156, 11.287], [5.297, 2.321, 8.739], [10.45, 8.149, 7.482], [1.056, 3.74, 8.054], [5.051, 7.434, 12.197], [9.045, 8.014, 8.312], [8.076, 9.159, 7.734], [2.086, 5.594, 26.668], [1.414, 3.631, 18.7], [9.082, 5.593, 26.664], [3.802, 5.687, 22.545], [5.574, 9.636, 23.079], [3.731, 0.122, 19.101], [9.093, 7.0, 22.748], [9.173, 3.38, 21.19], [9.075, 2.784, 26.724], [2.081, 0.343, 26.674], [0.333, 1.635, 26.302], [0.337, 0.381, 24.718], [5.572, 8.511, 21.296], [9.088, 9.472, 25.204], [9.087, 0.344, 26.675], [0.332, 3.108, 24.915], [3.834, 6.883, 26.3], [2.691, 9.74, 22.958], [0.286, 2.105, 21.068], [5.584, 8.033, 26.727], [9.066, 8.534, 21.351], [5.579, 0.343, 26.66], [0.091, 7.213, 18.74], [7.342, 0.376, 24.717], [2.085, 4.221, 25.196], [8.866, 3.671, 19.236], [1.891, 3.912, 15.936], [0.332, 4.646, 20.97], [0.501, 0.41, 19.938], [8.883, 0.912, 19.643], [9.079, 4.218, 25.198], [7.32, 5.63, 24.718], [0.305, 5.828, 22.619], [1.943, 3.408, 20.776], [2.09, 4.38, 22.942], [5.577, 4.223, 25.2], [2.086, 2.785, 26.724], [4.322, 10.425, 21.08], [2.084, 8.035, 26.726], [7.458, 1.846, 17.435], [3.388, 4.849, 20.666], [5.516, 4.595, 23.074], [7.338, 8.354, 24.915], [2.11, 9.484, 19.68], [5.579, 5.591, 26.678], [8.705, 9.664, 23.052], [3.822, 0.374, 24.712], [6.597, 2.375, 19.953], [5.585, 9.465, 25.197], [5.576, 2.783, 26.724], [2.362, 1.485, 19.761], [3.835, 8.35, 24.907], [4.553, 3.112, 15.718], [3.829, 1.634, 26.294], [7.513, 5.09, 19.117], [3.831, 3.098, 24.899], [0.291, 7.276, 20.919], [7.333, 6.883, 26.302], [0.337, 8.354, 24.905], [0.338, 5.631, 24.713], [7.326, 3.103, 24.905], [1.902, 8.484, 21.513], [0.337, 6.887, 26.296], [2.086, 9.471, 25.198], [3.838, 5.627, 24.716], [7.196, 5.945, 22.64], [9.503, 10.347, 15.406], [4.663, 8.523, 19.27], [7.33, 1.637, 26.296], [9.089, 8.033, 26.727], [8.755, 6.53, 18.854], [9.191, 4.431, 23.047], [4.224, 8.779, 16.134], [3.94, 6.718, 19.17], [8.189, 1.943, 22.26], [0.756, 9.194, 13.652], [4.186, 7.297, 17.047], [3.35, 8.559, 14.717], [5.88, 0.098, 18.771], [7.533, 4.771, 21.081], [5.468, 7.039, 22.711], [3.5, 10.096, 17.086], [5.486, 1.555, 22.886], [10.5, 8.28, 16.902], [9.985, 2.99, 16.662], [6.405, 4.197, 17.498], [7.304, 0.449, 22.679], [4.377, 2.196, 18.3], [0.257, 0.498, 17.767], [4.784, 3.561, 17.308], [2.916, 1.944, 22.239], [3.933, 0.685, 22.738], [3.695, 7.376, 21.084], [9.69, 9.842, 16.983], [2.071, 6.728, 18.858], [5.377, 3.524, 13.089], [7.264, 1.174, 18.956], [0.329, 9.796, 21.612], [2.008, 6.976, 22.881], [0.117, 5.666, 17.171], [9.866, 9.026, 19.372], [0.714, 4.031, 17.131], [7.292, 7.504, 21.076], [7.173, 10.009, 21.033], [5.601, 5.91, 19.369], [3.757, 4.869, 17.713]]}, "structure_after_r2SCAN": {"cell_angstrom": [10.5, 10.5, 32.0], "elements": "Si Si O O O Si O Si Si O O Si O O Si O O O O O O Si O O Si Si Si Si O O O Si O O O O Si O Si O O O O O Si O O O Si O O Si O Si O O Si O O O Si O Si O O O O O Si O Si O O O O Hf O Hf O Hf O O Hf O Hf Hf O O Hf O O O Hf O Hf O Hf O O O Hf O Hf O Hf Hf O Hf O O O O O O O O O O O O Hf O O O O Hf Hf O O Hf O O O Hf Hf Hf O Hf O O Hf O O O Tc Nb O O O O O O O O O O O O Nb O O Tc O Tc O Tc O O Tc O O O O Tc O O O O", "tags": "0110110001000111101101101011110110011101111111001001001110100000110001002121111122221222211212122111112211122121112121212212121212222122211122111111111111111111111111111111111111", "positions_angstrom": [[5.265, 9.789, 6.328], [7.582, 5.747, 9.348], [1.295, 6.314, 13.682], [4.364, 3.748, 6.733], [8.692, 5.306, 10.466], [1.323, 4.915, 12.829], [2.082, 4.79, 7.384], [4.171, 7.804, 8.342], [0.012, 1.104, 7.055], [4.0, 9.855, 11.922], [4.382, 6.175, 8.061], [0.307, 8.926, 6.064], [2.952, 1.602, 7.538], [10.047, 1.357, 13.428], [9.104, 8.429, 11.46], [8.155, 3.276, 13.245], [6.865, 5.486, 12.463], [5.263, 8.869, 7.706], [9.828, 3.031, 11.233], [9.482, 9.946, 11.866], [6.665, 4.502, 8.854], [3.865, 8.29, 11.497], [1.78, 2.924, 9.287], [0.81, 10.486, 6.167], [0.182, 10.489, 12.808], [8.231, 9.89, 6.301], [1.074, 7.739, 12.919], [6.532, 6.906, 11.759], [2.851, 4.376, 12.748], [1.499, 0.458, 12.014], [0.596, 0.721, 8.553], [6.849, 3.851, 12.465], [0.29, 3.862, 13.52], [3.448, 6.298, 5.692], [4.139, 8.991, 5.402], [7.665, 8.021, 12.081], [3.022, 0.575, 11.523], [6.829, 3.1, 10.994], [2.056, 1.378, 8.871], [2.392, 7.861, 11.986], [9.216, 8.288, 9.872], [7.785, 9.702, 17.721], [6.554, 6.723, 10.144], [5.16, 8.594, 16.911], [10.078, 4.46, 10.462], [3.617, 1.953, 12.055], [1.498, 8.148, 5.273], [10.365, 4.466, 8.86], [9.692, 2.845, 12.864], [6.758, 9.815, 5.642], [2.825, 8.132, 7.483], [5.802, 3.473, 9.776], [8.307, 6.558, 8.153], [2.994, 7.885, 5.876], [3.961, 8.089, 9.899], [2.928, 0.548, 9.91], [4.058, 3.497, 12.139], [8.932, 0.849, 6.692], [10.232, 7.465, 12.069], [9.318, 9.075, 5.374], [3.603, 5.219, 6.953], [0.397, 2.699, 6.945], [4.455, 2.186, 7.34], [5.073, 0.924, 6.503], [4.499, 4.02, 10.632], [0.799, 5.138, 11.292], [5.297, 2.321, 8.739], [10.45, 8.149, 7.482], [1.056, 3.74, 8.054], [5.065, 7.448, 12.19], [9.045, 8.014, 8.312], [8.076, 9.159, 7.734], [1.316, 5.258, 27.47], [0.551, 3.305, 19.624], [8.311, 5.258, 27.467], [3.083, 5.407, 23.374], [4.81, 9.328, 23.848], [3.047, -0.125, 19.812], [8.306, 6.752, 23.64], [8.416, 3.074, 21.961], [8.304, 2.449, 27.526], [1.31, 0.008, 27.476], [-0.438, 1.3, 27.104], [-0.434, 0.046, 25.521], [4.894, 8.163, 22.029], [8.318, 9.137, 26.007], [8.316, 0.009, 27.478], [-0.438, 2.772, 25.718], [3.063, 6.548, 27.102], [2.004, 9.393, 23.63], [-0.464, 1.78, 21.822], [4.813, 7.698, 27.53], [8.282, 8.275, 22.181], [4.809, 0.008, 27.463], [-0.756, 6.97, 19.494], [6.571, 0.041, 25.52], [1.314, 3.886, 25.999], [8.089, 3.327, 20.009], [1.212, 3.341, 16.913], [-0.428, 4.318, 21.84], [-0.201, 0.112, 20.724], [8.012, 0.657, 20.273], [8.309, 3.883, 26.001], [6.549, 5.294, 25.52], [-0.525, 5.542, 23.444], [1.221, 3.098, 21.706], [1.372, 4.033, 23.739], [4.806, 3.888, 26.003], [1.316, 2.45, 27.527], [3.705, 10.265, 21.818], [1.313, 7.7, 27.528], [6.698, 1.657, 17.988], [2.609, 4.629, 21.478], [4.758, 4.281, 23.86], [6.568, 8.018, 25.718], [1.443, 9.325, 20.482], [4.808, 5.256, 27.481], [7.996, 9.438, 23.865], [3.051, 0.039, 25.515], [5.687, 2.351, 20.464], [4.814, 9.13, 25.999], [4.806, 2.448, 27.527], [1.799, 1.293, 20.579], [3.064, 8.015, 25.71], [3.755, 3.583, 16.23], [3.058, 1.299, 27.096], [6.712, 4.742, 19.876], [3.06, 2.762, 25.702], [-0.626, 6.94, 21.714], [6.562, 6.548, 27.104], [-0.434, 8.018, 25.708], [-0.432, 5.296, 25.515], [6.556, 2.768, 25.708], [1.098, 8.031, 22.117], [-0.434, 6.552, 27.098], [1.315, 9.136, 26.001], [3.068, 5.292, 25.518], [6.473, 5.606, 23.439], [9.74, 10.188, 15.921], [3.923, 8.255, 20.088], [6.559, 1.302, 27.098], [8.318, 7.698, 27.53], [7.954, 6.176, 19.504], [8.372, 4.13, 23.848], [3.516, 8.33, 17.045], [3.145, 6.362, 20.043], [7.314, 1.643, 22.945], [0.739, 9.178, 13.671], [3.205, 6.862, 17.949], [2.884, 8.183, 15.506], [5.232, -0.099, 19.488], [6.811, 4.469, 21.848], [4.776, 6.739, 23.508], [2.722, 9.694, 17.861], [4.676, 1.26, 23.844], [10.095, 8.078, 17.711], [9.156, 2.798, 17.515], [5.522, 3.992, 18.235], [6.528, 0.134, 23.502], [3.614, 1.817, 18.432], [-0.222, 0.32, 18.586], [3.902, 3.439, 17.88], [2.17, 1.559, 23.067], [3.235, 0.282, 23.48], [3.017, 7.108, 21.948], [9.448, 9.706, 17.49], [1.235, 6.677, 19.999], [5.38, 3.522, 13.098], [6.485, 1.132, 19.559], [-0.358, 9.456, 22.378], [1.203, 6.656, 23.616], [-0.373, 5.402, 18.007], [9.091, 8.785, 20.174], [-0.015, 3.689, 18.017], [6.593, 7.146, 21.838], [6.467, 9.653, 21.882], [4.852, 5.669, 20.207], [2.898, 4.527, 18.763]]}, "run_times": ["melt and quench of 2 cells with the learned potential PET-MAD, 64 runs (178 atoms): 2,289 to 5,426 s each on 4 vCPUs (AMD EPYC, Intel Xeon).", "r²SCAN relaxation, 127 runs (178 atoms): 216 to 880 s each on 16 vCPUs (AMD EPYC, Intel Xeon).", "HSE06 single point, 4 runs (178 atoms): 954 to 1,669 s each on 16 vCPUs (AMD EPYC, Intel Xeon)."]}